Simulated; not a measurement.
{"formula": "UHO", "space_group": "F-43m", "property": "orbital make-up of the electronic states", "method": {"name": "r²SCAN, with Löwdin's projections of the states", "program": "our DFT code", "known_error": "In our tests on 61 crystals, our DFT code and VASP agreed within 0.05 eV on a centre and 1 point on a share nine times in ten, but another choice of orbitals often changes a share by 10 to 60% of itself, and typically moves a centre by 0.1 eV, or by 0.3 for an early metal's d and 0.7 for a metal's p."}, "notes": ["Our DFT code projects the states on free atoms' orbitals, made orthogonal by Löwdin's method, and our own script averages over energy, so counts and shares are approximate.", "A shell's centre is the mean energy of the middle 80% of its filled states, over all its element's atoms, and its marks are the means around their 10% and 90% points. Its count includes its share of the bonds, so a formally empty shell has one too.", "What a shell has below the lowest energy that is counted, as in the 2s bands of N, O and F, is left out, so its count can be short.", "Energies are from the Fermi level, and states are counted down to −12 eV. A shell may have gaps between its marks, so its centre is a mean and needn't be a level. Weight in a distant band can pull a mark far out, and the centre too.", "In reality the 5f states of U are much changed by spin–orbit coupling and by correlation, which are left out, so their figures are only a rough guide.", "Densities of states are of both spins, and are converged to about 5%, except beside narrow peaks and in dips. Those at the Fermi level are averaged over about 0.1 eV, so beside a steep edge they take in its tail.", "The rest of the states lies in shells that aren't named, such as most elements' outer s, or in no orbital, as between the atoms. Most metals' empty p shells aren't projected on, so their neighbours' counts and shares take in part of that weight.", "The d shell of U is wide enough to take in part of the neighbours' states, so its weight in the filled states and at the Fermi level can be too high.", "The remaining notes are on the crystal's structure and ground state.", "A partly filled 5f shell has several states in r²SCAN, and a calculation can end in one that is up to 0.1 eV per atom above the lowest, with another gap and another ranking of the magnetic orders. In our tests, r²SCAN's volumes for metals with moments on uranium ran from 4% too small to 7% too large.", "DFT can miss strong correlation in the 5f bands of uranium, so the real states at the Fermi level may be quite different.", "Without a U, r²SCAN can turn an insulating oxide or halide with moments into a metal.", "r²SCAN can give a metal moments that are too large, or that the real one lacks, and can choose the wrong order."], "caution": "The crystal's structure or ground state is in some doubt; see the notes after the results.", "values": {"filled_shells": {"U 6d": {"electrons_per_atom": 1.7, "centre_eV": -5.28, "lower_mark_eV": -7.1, "upper_mark_eV": -0.6}, "U 5f": {"electrons_per_atom": 3.1, "centre_eV": -0.79, "lower_mark_eV": -4.3, "upper_mark_eV": -0.2}, "O 2p": {"electrons_per_atom": 4.6, "centre_eV": -5.82, "lower_mark_eV": -7.0, "upper_mark_eV": -4.7}, "H 1s": {"electrons_per_atom": 1.1, "centre_eV": -5.11, "lower_mark_eV": -7.1, "upper_mark_eV": -4.3}}, "states_at_the_fermi_level_per_eV_per_atom": 0.49, "mean_states_per_eV_per_atom_in_ranges_from_the_fermi_level": {"−1.5 to 0 eV": 0.67, "−0.3 to 0 eV": 0.61, "0 to 0.3 eV": 0.35, "0 to 1.5 eV": 0.89}, "shares_at_the_fermi_level_percent": {"U 5f": 86, "U 6d": 9, "O 2p": 3, "the rest": 1}, "states_at_the_fermi_level_per_eV_per_atom_of_its_element": {"U 6d": 0.14, "U 5f": 1.25, "O 2p": 0.045, "H 1s": 0.007}}, "structure": {"cell": {"a": 5.463}, "sites": [["U", "4a", 0, 0, 0], ["O", "4c", 0.25, 0.25, 0.25], ["H", "4d", 0.75, 0.75, 0.75]], "relaxed_in": "r²SCAN", "starting_structure": "a calculated one from the Alexandria database"}, "ground_state": {"method": "r²SCAN", "program": "our DFT code", "energy_above_hull_meV_per_atom": 62, "magnetic_order": "ferromagnetic", "kind_of_order_is_decided_in_this_method": false}, "notes_on_the_results": {"notes": ["Within 1.5 eV of the Fermi level the density of states, per eV and atom and averaged over about 0.1 eV, is highest (1.68) at −0.55 eV. It stays above half of that from −0.83 to −0.33 eV. Unaveraged, it is under 0.002, as in a gap or a very light band, from about −4.18 to −1.03 eV.", "The remaining notes are on the crystal's structure and ground state.", "The ground state's moments on uranium are the spins alone, without the orbital moments that spin–orbit coupling brings. The real moments on uranium, and their order, may be quite different, and in many such metals they vanish.", "A distortion to a lower symmetry strains the crystal by up to 1.3% and shifts atoms by up to 0.02 Å, which is averaged out in the structure that is given.", "Spin–orbit coupling takes the ground state's density of states at the Fermi level from 0.49 to 0.59 per eV per atom."]}, "run_times": {"this_property": ["Our DFT code, r²SCAN single point with density of states (12 atoms, 324 k-points, 1,734-point k-mesh for the density of states, spin-polarised): 41 s on 16 vCPUs (AMD EPYC)."]}}